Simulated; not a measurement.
{"material": "amorphous Al₇₃La₁₆Ti₁₁ oxide", "nominal_atomic_percent": {"Al": 28.57, "La": 6.26, "O": 60.86, "Ti": 4.31}, "how_its_cells_were_made": "The learned potential PET-MAD-S 1.6 cooled 6 melts of about 98 atoms (starting temperature 3000 to 3300 K) at 65 to 73 K/ps, with its pressure corrected to DFT's, to 45% of their starting temperature, and then to 300 K in a few ps. VASP, in r²SCAN+rVV10 without spin, then relaxed each glass's atoms and volume at 0 K. Springs kept the hot anions from pairing. So fast a quench leaves more disorder than a real glass has, and the composition may really crystallise or unmix.", "cell": "Number 6 of 6. One cell's values scatter about the glass's.", "atoms_in_the_cell": {"Al": 28, "La": 6, "O": 59, "Ti": 4}, "structure": {"method": "A learned potential's quench, last relaxed in r²SCAN+rVV10 by our DFT code.", "cubic_cell_side_angstrom": 10.349, "positions_angstrom": {"Al": [[9.03, 0.24, 4.07], [4.46, 6.29, 10.21], [10.19, 9.99, 6.67], [7.87, 3.65, 9.62], [2.0, 8.69, 10.01], [4.44, 9.44, 7.85], [0.41, 4.03, 9.13], [9.39, 8.26, 9.4], [6.99, 8.91, 6.23], [3.01, 3.73, 3.66], [9.96, 7.87, 4.87], [6.36, 4.08, 7.21], [2.82, 3.75, 1.0], [4.49, 6.64, 7.07], [6.7, 8.18, 9.16], [9.39, 1.23, 9.07], [6.45, 10.05, 3.2], [5.4, 5.46, 4.58], [4.11, 8.9, 1.52], [2.07, 1.29, 8.35], [2.43, 6.33, 4.82], [2.21, 1.09, 0.78], [8.86, 5.95, 7.49], [1.71, 7.75, 7.53], [7.54, 1.4, 6.03], [8.14, 0.03, 1.15], [3.31, 1.1, 3.07], [1.38, 9.15, 2.92]], "La": [[4.34, 1.73, 6.06], [7.52, 7.2, 1.83], [6.49, 2.91, 2.85], [0.66, 2.91, 5.94], [5.44, 1.41, 9.92], [0.65, 6.22, 1.63]], "O": [[3.74, 2.59, 2.19], [6.27, 8.7, 4.63], [4.07, 5.83, 8.54], [0.55, 8.35, 6.42], [3.17, 8.86, 3.08], [6.88, 3.39, 0.67], [8.65, 9.07, 5.64], [8.21, 9.53, 2.7], [9.46, 3.92, 10.31], [9.27, 6.94, 3.38], [8.94, 3.8, 5.2], [1.29, 7.33, 3.97], [1.86, 4.64, 9.89], [9.29, 1.09, 5.9], [9.56, 9.95, 8.39], [6.51, 0.17, 6.8], [2.77, 6.74, 6.52], [0.13, 9.55, 4.09], [6.1, 6.89, 10.2], [9.45, 4.39, 2.59], [0.77, 7.76, 9.06], [2.65, 2.11, 4.45], [3.44, 7.63, 0.48], [4.21, 6.76, 4.45], [3.11, 2.38, 9.96], [3.81, 0.19, 1.02], [9.22, 6.96, 0.34], [4.7, 3.94, 4.19], [6.91, 5.39, 3.67], [1.12, 8.54, 1.27], [5.6, 5.44, 6.33], [5.17, 3.32, 8.25], [4.78, 0.42, 3.82], [3.94, 9.4, 6.01], [1.78, 0.51, 2.43], [9.03, 6.38, 5.77], [8.2, 7.53, 8.21], [7.3, 0.92, 4.29], [7.93, 9.1, 10.29], [10.31, 5.01, 7.77], [0.44, 2.29, 8.63], [7.62, 4.78, 8.19], [9.43, 1.71, 3.05], [6.55, 2.84, 6.02], [1.34, 0.67, 6.84], [9.28, 1.17, 0.5], [5.54, 9.5, 9.27], [7.9, 2.11, 8.7], [5.64, 8.68, 2.27], [5.7, 7.97, 7.31], [2.43, 4.81, 2.36], [1.67, 0.14, 9.74], [6.61, 0.81, 1.66], [3.84, 0.76, 8.07], [1.24, 2.65, 1.22], [3.03, 8.53, 8.42], [2.62, 3.08, 7.49], [2.05, 4.64, 4.9], [4.26, 4.62, 0.34]], "Ti": [[9.85, 2.76, 1.67], [4.43, 8.77, 4.44], [8.74, 5.24, 4.22], [3.51, 4.0, 8.82]]}}, "density": {"method": "The volume that VASP's r²SCAN+rVV10 gave after the learned potential's quench.", "known_error": "It was 4% from the measured density (root mean square) in 45 oxide glasses and dense films.", "g_per_cm3": 4.08}, "thermal_conductivity": {"method": "Calculated by the harmonic theory of Allen and Feldman, in r²SCAN+rVV10 without spin, by our plane-wave PAW DFT code. That relaxed the cell's atoms again at its volume, to 0.003 eV/Å, and found its force constants by perturbation theory, at 500 eV and Γ. They were interpolated to 4×4×4 wavevectors, with the long-ranged forces of the Born charges. A mode's diffusivity sums its couplings to the others by the heat flux, and we gave that sum's delta function a Gaussian's standard deviation of 1.4 meV, which is four spacings of the lower half of the modes. The modes have Bose–Einstein statistics, and the structure is frozen at every temperature. Anharmonicity, the long free paths of sound waves, any electrons' heat and a film's interfaces are left out.", "known_error": "It usually reads low, and it failed its check on films. For about 55 bulk oxide glasses at room temperature, it gave a median 0.8 of the measured value, and 0.65 to 1.1 for eight in ten. About a quarter of those were measured as diffusivities, which we multiplied by our own heat capacities. For 19 oxide and nitride films the median was 0.8 too, but that range was 0.5 to 1.6, and it predicted the changes between one laboratory's films no better than assuming none. In–Zn and In–Ga–Zn oxides read 0.45 to 0.75, and no oxide of Hf or Zr could be checked. Other temperatures are nearly unchecked, and the cold values can be much lower still, as Si₃N₄'s was at 100 K.", "at_300_k_w_per_m_k": 1.17, "along_x_y_and_z_at_300_k_w_per_m_k": [1.17, 1.15, 1.19], "by_temperature_w_per_m_k": {"100 K": 0.461, "150 K": 0.717, "200 K": 0.916, "250 K": 1.06, "300 K": 1.17, "400 K": 1.31, "500 K": 1.39, "600 K": 1.44}}, "dielectric_response": {"method": "Perturbation theory in r²SCAN+rVV10 by our DFT code, on a shifted 2×2×2 mesh, with the ions' part from the harmonic modes at Γ. One soft mode can dominate that part in a cell.", "known_error": "These weren't themselves checked against measurements. In 356 oxide cells both constants were a median 2% above those of a method in VASP, whose static constant erred by about 25% against measured oxides. That one was 1.6 to 1.8 times too high for five of nine films with much La or Zr, and only 0.4 to 0.6 of the four highest measured constants, those of Nb₂O₅, SrTa₂O₆, LaLuO₃ and a bismuth borate.", "electronic_dielectric_constant": 3.42, "static_dielectric_constant": 15.9, "mean_born_charges_e": {"Al": 2.87, "La": 4.01, "O": -2.06, "Ti": 4.27}}, "run_times": ["r²SCAN+rVV10 relaxation, perturbation theory with a field and Allen–Feldman sums in our DFT code (97 atoms): 304 s on 16 vCPUs (AMD EPYC)."]}